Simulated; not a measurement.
{"formula": "NbVO4", "space_group": "C2/m", "property": "electric field gradients and quadrupole couplings", "method": {"name": "r²SCAN+U (U = 1 eV on V)", "program": "dft", "known_error": "In our tests on 74 crystals, none a known magnet or with a U, 83 quadrupole couplings lay typically 10% from the measured ones, but small ones can be far off, and in four salts with nearly degenerate d orbitals Fe's Mössbauer splittings were mostly 1.6 to 3 times too large."}, "notes": ["The gradients are for atoms at rest. Vzz is the tensor's principal value of largest size. A coupling is the size of eQVzz/h, for the isotope's tabulated quadrupole moment Q (Stone, IAEA, INDC(NDS)-0833, 2021). A site's number counts its element's sites in the structure's order.", "The gradients are those of the magnetic state, whose order, uneven filling of the orbitals or slight distortion can give a site a gradient or an asymmetry that the structure's symmetry forbids. Where it makes a site's atoms differ, the largest is given. An NQR line leaves out the hyperfine field of that order, which would split it.", "The remaining notes are on the crystal's structure and ground state.", "In our tests on oxides, the gap in r²SCAN with a U missed measured ones by 0.5 eV on average, and was about as often too wide as too narrow.", "r²SCAN+U can choose the wrong magnetic order, or give one to a crystal that really has none."], "caution": "Some of these results are doubtful; see the notes after them.", "structure": {"cell": {"a": 12.576, "b": 3.825, "c": 6.707, "beta": 107.75}, "sites": [["Nb", "4i", 0.1028, 0, 0.229], ["V", "4i", 0.1998, 0, 0.812], ["O", "4i", 0.0537, 0, 0.8631], ["O", "4i", 0.1398, 0, 0.5104], ["O", "4i", 0.2559, 0, 0.1423], ["O", "4i", 0.3646, 0, 0.7974]], "relaxed_in": "r²SCAN+U (U = 1 eV on V)", "starting_structure": "a calculated one from the Alexandria database"}, "values": {"sites": {"Nb": {"Vzz_1e21_V_per_m2": 2.68, "asymmetry": 0.95, "Vzz_axis": "at 36° to its shortest bond (to O)", "isotope": "93Nb", "quadrupole_coupling_size_MHz": 20.7, "highest_NQR_line_MHz": 3.19}, "V": {"Vzz_1e21_V_per_m2": -7.77, "asymmetry": 0.19, "isotope": "51V", "quadrupole_coupling_size_MHz": 9.78, "highest_NQR_line_MHz": 2.09}, "O1": {"Vzz_1e21_V_per_m2": -2.21, "asymmetry": 0.84, "isotope": "17O", "quadrupole_coupling_size_MHz": 1.37, "highest_NQR_line_MHz": 0.372}, "O2": {"Vzz_1e21_V_per_m2": 0.91, "asymmetry": 0.49, "isotope": "17O", "quadrupole_coupling_size_MHz": 0.563, "highest_NQR_line_MHz": 0.162}, "O3": {"Vzz_1e21_V_per_m2": 2.1, "asymmetry": 0.33, "isotope": "17O", "quadrupole_coupling_size_MHz": 1.3, "highest_NQR_line_MHz": 0.382}, "O4": {"Vzz_1e21_V_per_m2": -3.83, "asymmetry": 0.71, "isotope": "17O", "quadrupole_coupling_size_MHz": 2.37, "highest_NQR_line_MHz": 0.659}}}, "ground_state": {"method": "r²SCAN+U", "program": "dft", "energy_above_hull_meV_per_atom": 0, "magnetic_order": "antiferromagnetic"}, "notes_on_the_results": {"notes": ["By Löwdin's projections, Nb's d orbitals hold 3.05 electrons, and dxy + dx²−y² − (dxz + dyz)/2 − dz² is −0.01, with z along the axis of Vzz. These counts move charge from anions to cations, so they compare only between sites with like neighbours, and to about 0.03 electron. A positive imbalance makes Vzz more positive, but uneven p orbitals, which aren't counted, often outweigh it.", "Where the asymmetry is near 1, Vzz's sign and axis say little.", "The remaining notes are on the crystal's structure and ground state.", "The electrons with a U may settle in several states, and this is the lowest that a search found in this cell."]}, "run_times": {"this_property": ["r²SCAN+U single point with electric field gradients (24 atoms, 144 k-points, spin-polarised): 61 s on 16 vCPUs (AMD EPYC).", "r²SCAN+U single point (24 atoms, 144 k-points, spin-polarised): 62 s on 16 vCPUs (AMD EPYC).", "Together these used 33 vCPU-minutes."]}}